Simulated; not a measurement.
{"formula": "K3(CO3)2", "space_group": "Pnnm", "property": "magnetic ground state among collinear orders", "method": {"name": "r²SCAN", "program": "dft", "known_error": "On oxides and halides that come out as metals without a U in our tests, it told rightly whether a magnet has a net moment or is an antiferromagnet in 25 of 44, and gave moments to 32 of 38 that have no magnetic order. Its competing phases and elements may have used any of our builds. Put on one zero, their energies agreed within 0.13 meV per atom in nine of ten, but about one magnetic run in fifty ended in another state."}, "notes": ["The moments are spins alone, and a site's is that within a sphere whose radius is about 0.4 of its atom's shortest bond.", "A label such as O1 counts that element's sites, in the structure's order.", "r²SCAN can give a metal moments that are too large, or that the real one lacks, and can choose the wrong order."], "caution": "Some of these results are doubtful; see the notes after them.", "structure": {"cell": {"a": 5.26, "b": 7.079, "c": 10.012}, "sites": [["K", "2a", 0, 0, 0], ["K", "4f", 0, 0.5, 0.187], ["C", "4g", 0.4787, 0.2632, 0], ["O", "4g", 0.2864, 0.6914, 0], ["O", "8h", 0.1392, 0.7379, 0.3894]], "relaxed_in": "r²SCAN", "starting_structure": "a calculated one from the Alexandria database"}, "values": {"magnetic_order": "ferromagnetic", "kind_of_order_is_decided_in_this_method": false, "net_moment_μB_per_formula_unit": 1.0, "magnetisation_T": 0.063, "site_moments_μB": {"O1": 0.11, "O2": 0.11}, "spin_polarisation_at_fermi_level_percent": -100, "whole_band_gap_of_the_insulating_spin_eV": 5.42, "list_of_orders": [{"order": "parallel spins", "energy_meV_per_magnetic_atom": 0}, {"order": "no moments", "energy_meV_per_magnetic_atom": 31}]}, "ground_state": {"method": "r²SCAN", "program": "dft", "energy_above_hull_meV_per_atom": 47}, "notes_on_the_results": {"notes": ["By their coarse meshes of k-points, the list's energies can be several meV off.", "The polarisation is averaged over about 0.1 eV, and is negative since it favours the minority spin.", "The magnetic order is undecided, since a rougher run with opposed spins, which are slight within the atomic spheres, ended near or below parallel spins and wasn't followed up. The values are for the lowest of the other states.", "No state is clearly lower than this one, of those found from eight collinear starts. The list's distances and energies, per O, are from rougher runs with fewer k-points, on the structure relaxed from parallel spins. With the full k-points, and relaxed only where that promised a gain, the best other state lies 31 meV per O higher. One rougher run, whose opposed spins are slight within the atomic spheres, ended 1.3 meV per O above parallel spins, and isn't counted among the other states. So parallel spins may lead by less or not at all.", "The ground state's Fermi level lies about 0.1 eV above a gap of about 0.6 eV, with 2 electrons between them for every 22 atoms, and less than 0.1 eV below a gap of about 4.6 eV, with 2 holes between them for every 22 atoms. It is a half-metal, with its gap in the majority spin. The crystal's carriers and moments are those of holes in its anions' p bands. A functional without exact exchange spreads such holes too far, and so can a hybrid on the same symmetric structure. A real crystal would probably trap them, on single anions or in bonds between two, and not be a magnetic metal."]}}